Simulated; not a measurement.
{"formula": "CsHg2MnCl8", "space_group": "P-1", "property": "relaxed structure and formation energy", "method": {"name": "r²SCAN+U+rVV10 (U = 1.7 eV on Mn)", "program": "dft", "known_error": "On oxides and halides with a U in our tests, it missed measured formation enthalpies by 0.03 eV per atom and volumes by 2% on average. Its competing phases and elements may have used any of our builds. Put on one zero, their energies agreed within 0.13 meV per atom in nine of ten, but about one magnetic run in fifty ended in another state."}, "notes": ["A learned potential took the relaxation's first steps, and DFT finished it. No distortion of lower symmetry was looked for, except any that an order of spins or orbitals brings, so the crystal may be unstable against one.", "The values with spin–orbit coupling rest on a further run, with no atom moved and the spins started along c. All the others leave it out.", "The hull is built from a list of measured and predicted phases of these elements, in the same method. Most of those were relaxed by a learned potential and then loosely by DFT, which in a few left the potential's cell as it was.", "The energies of the metals with a U, and of O₂, F₂ and Cl₂, each have a shift that is fitted to measured formation enthalpies.", "A label such as Cl1 counts that element's sites, in the structure's order.", "The formation energy is relative to bcc Cs, solid Hg, Mn's fitted energy and Cl₂'s fitted energy.", "Our list of phases has no other structure of this formula, so none was compared.", "Its gap is called direct or indirect in the zone of the magnetic cell, which is twice as large as the crystal's primitive cell and folds its bands.", "In our tests on five chlorides and bromides, the gap in r²SCAN with a U was up to 1.5 eV too narrow.", "r²SCAN+U+rVV10 can choose the wrong magnetic order, or give one to a crystal that really has none."], "caution": "Some of these results are doubtful; see the notes after them.", "structure": {"cell": {"a": 6.566, "b": 6.769, "c": 8.237, "alpha": 108.63, "beta": 94.07, "gamma": 101.31}, "sites": [["Cs", "1a", 0, 0, 0], ["Hg", "2i", 0.4534, 0.2973, 0.7374], ["Mn", "1g", 0, 0.5, 0.5], ["Cl", "2i", 0.0797, 0.5536, 0.245], ["Cl", "2i", 0.2358, 0.8119, 0.6498], ["Cl", "2i", 0.2945, 0.2713, 0.4677], ["Cl", "2i", 0.453, 0.7412, -0.0024]], "relaxed_in": "r²SCAN+U+rVV10 (U = 1.7 eV on Mn)", "before_relaxation": {"source": "a calculated one from the Alexandria database", "space_group": "P-1", "cell": {"a": 6.738, "b": 7.188, "c": 9.094, "alpha": 112.14, "beta": 94.81, "gamma": 99.78}, "sites": [["Cs", "1a", 0, 0, 0], ["Hg", "2i", 0.4565, 0.2758, 0.7328], ["Mn", "1g", 0, 0.5, 0.5], ["Cl", "2i", 0.1085, 0.5357, 0.2772], ["Cl", "2i", 0.2214, 0.795, 0.6614], ["Cl", "2i", 0.2945, 0.2625, 0.4912], ["Cl", "2i", 0.4328, 0.7444, 0.024]]}}, "values": {"formation_energy_eV_per_atom": -1.176, "energy_above_hull_meV_per_atom": 53, "band_gap_eV": 1.5, "gap_is_direct": false, "least_direct_gap_eV": 1.56, "density_g_per_cm3": 4.3, "volume_Å3_per_atom": 28.05, "magnetic_order": "antiferromagnetic", "kind_of_order_is_decided_in_this_method": true, "net_moment_μB_per_formula_unit": 0.0, "formation_energy_with_spin_orbit_eV_per_atom": -1.174, "band_gap_with_spin_orbit_eV": 1.49, "dimensions_of_bonding": 3, "is_polar": false, "nearest_neighbours_Å": {"Mn–Cl": 2.27, "Hg–Cl": 2.33, "Cs–Cl": 3.38}, "neighbours": {"Cs": "12 Cl at 3.38 to 4.22 Å", "Hg": "5 Cl (2 at 2.33 and 3 at 3.01 to 3.14 Å, the nearest two 167° apart)", "Mn": "6 Cl (2 at 2.27, 2 at 2.32 and 2 at 2.68 Å) [MnCl₆ octahedron, uneven bonds]", "Cl1": "1 Mn at 2.32 Å, 1 Hg at 3.01 Å (Mn–Cl–Hg 111°) and 2 Cs at 3.55 and 4.22 Å", "Cl2": "1 Mn at 2.27 Å, 1 Hg at 3.14 Å and 1 Cs at 3.38 Å", "Cl3": "1 Hg at 2.33 Å, 1 Mn at 2.68 Å (Hg–Cl–Mn 111°) and 1 Cs at 3.87 Å", "Cl4": "2 Hg at 2.33 and 3.08 Å (102° apart) and 2 Cs at 3.67 and 3.73 Å"}, "lowest_mixture_of_other_formulas": [{"formula": "HgCl2", "space_group": "Pnma", "share_of_atoms": 0.5, "formation_energy_eV_per_atom": -0.77, "structure_is_from": "the Materials Project"}, {"formula": "Cs2MnCl6", "space_group": "Fm-3m", "share_of_atoms": 0.375, "formation_energy_eV_per_atom": -1.705, "structure_is_from": "the Materials Project"}, {"formula": "MnCl2", "space_group": "R-3m", "share_of_atoms": 0.125, "formation_energy_eV_per_atom": -1.635, "structure_is_from": "the Materials Project"}], "energy_above_that_mixture_meV_per_atom": 53}, "notes_on_the_results": {"notes": ["Through its 5 Cl, Hg shares an edge with 1 Hg, and corners with 3 Mn. Through its 6 Cl, Mn shares corners with 6 Hg. That count leaves out Cs.", "Occupations of the d shells' natural orbitals, out of 1 for each spin, with U = 1.7 eV on Mn: Mn, majority 1.00 × 3, 0.99, 0.62 and minority 0.26, 0.12, 0.08, 0.06, 0.05.", "The electrons with a U may settle in several states, and this is the lowest that a search found in this cell."]}, "run_times": {"relaxation_and_ground_state": ["The learned potential PET-OMat, first guess at the structure, which DFT may not use (12 atoms): 10 s on 4 vCPUs (AMD EPYC).", "r²SCAN+U+rVV10 single point, 20 runs (spin-polarised): from 8 s (12 atoms, 48 k-points, light settings) to 77 s (24 atoms, 72 k-points) on 16 vCPUs, summing to 6.9 min.", "r²SCAN+U+rVV10 single point, 7 runs (12 atoms, spin-polarised, light settings): from 17 s (18 k-points) to 24 s (24 k-points) on 4 vCPUs (Intel Xeon), summing to 2.5 min.", "r²SCAN+U+rVV10 search for the lowest filling of the orbitals (12 atoms, 8 k-points, spin-polarised, light settings): 48 s on 4 vCPUs (Intel Xeon).", "r²SCAN+U+rVV10 search for the lowest filling of the orbitals (24 atoms, 6 k-points, spin-polarised, light settings): 10 s on 16 vCPUs (AMD EPYC).", "r²SCAN+U+rVV10 relaxation, 2 runs (12 atoms, spin-polarised): 12 s (36 k-points, 2 steps) and 36 s (30 k-points, 12 steps) on 16 vCPUs (Intel Xeon).", "r²SCAN+U+rVV10 single point with band energies, 4 runs (24 atoms, spin-polarised): from 36 s (12 k-points, bands at 14 k-points) to 2.1 min (72 k-points, bands at 46 k-points) on 16 vCPUs (Intel Xeon), summing to 5.3 min.", "r²SCAN+U+rVV10+SOC single point with band energies (24 atoms, 12 k-points, bands at 14 k-points): 52 s on 16 vCPUs (Intel Xeon).", "Together these used 4.0 vCPU-hours."]}}